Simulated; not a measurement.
{"material": "HfO2 with Gd on 12.5% of the cation sites and compensating vacancies on 3.12% of the O sites, as a (111) film at -2% biaxial strain", "series": ["HfO2 with 2n Gd on cation sites and n anion vacancies, in a cell of 32 formula units, as a (111) film at -2% strain: the number n changes", "Fluorite oxides with 4 Gd on cation sites and 2 anion vacancies, in a cell of 32 formula units, as a (111) film at -2% strain: the host changes", "HfO2 with 4 X on cation sites and 2 anion vacancies, in a cell of 32 formula units, as a (111) film at -2% strain: the element X changes", "HfO2 with 4 Gd on cation sites and 2 anion vacancies, in a cell of 32 formula units, as a (111) film: the strain changes"], "method": "Plane-wave PAW DFT in our DFT code, with static nuclei, in a neutral periodic cell of 32 formula units, Hf28Gd4O62. Structures were searched with the learned potential PET-MAD, which also proposed the steps, and relaxed on r²SCAN+rVV10's forces at the k-point (¼, ¼, ¼). Values in r²SCAN, PBEsol and LDA are each relaxed again in that functional, on its own lattice, and HSE06's are single points on the r²SCAN+rVV10 structures. Energies, gaps and charges are taken on four k-points that include Γ, after a search for lower electronic states, which also tries spin in the main method, and in the others if the gap is narrow. A gap is between the last filled and the first empty level there, a defect's included. The smooth cutoff is centred at 570 eV, or 510 eV in HSE06. The film is a bulk cell with no surfaces, whose plane is held at this strain from the same composition's stress-free polar phase (positive is tensile). It can stretch and shear out of that plane. The polar phase's long axis is a, its polar and spacer layers alternate along b, and its polar axis is c. Space groups are those of the pure oxides. The starting state was tested for a plateau by relaxing its atoms further, towards 0.001 eV/Å, and then its cell if they moved, and any fall of over 0.5 meV per formula unit was kept. The reversed states and any minimum on a route weren't tested so. The cations are in one fixed quasi-random arrangement. The 4f shell of Gd is held in the core. Coordinations are Hoppe's effective ones, with their weighted bond lengths. The dopants' and vacancies' sites aren't searched again in the reversed state, so it can differ in energy. Uniform reversal is a climbing elastic band on which the rows of anions along c are held in step, as is the ions' net shift along a and b. The atoms are otherwise free. A barrier is its top over the starting state. That top wasn't tested for a second unstable direction, so a lower way may lie beside it. The polarisation is half the charge that a reversal moves along c, by Berry phases. Those phases, and the images' and the reversed state's energies, are at (¼, ¼, ¼). The steepest slope is the field along c at which the band's own path would run downhill throughout. Nothing is relaxed in a field, so it only estimates the intrinsic coercive field. Real films switch by nuclei and moving walls, at lower fields. The free path holds no atoms, and its barrier depends on the cell's size. It was searched with PET-MAD, on which its way between the saddles rests. The other methods have only the saddle that is highest in the main one.", "known_errors": ["The checks against measurements give mean differences, for r²SCAN+rVV10 unless another method is named. Our marks were set beforehand. A value's is in brackets, and changes between compositions or stresses have to be within 50% of their size, with 80% going the right way.", "The polarisation by the tetragonal route, against spontaneous ones inferred from Y-doped HfO2 films: 12% off on 3 values (mark 20%). This met our marks.", "That polarisation, against √3 times the remanent one of (111) HfO2 films with Ce, Y or Zr: 2.1 times as large on 5 values (mark 20%); the changes are 46% off; 2 of 2 go the right way. This missed our marks. A remanent value counts only the part of a film that is polar and switches.", "The steepest slope of a uniform reversal's energy against its polarisation, on the route where it's least, against the coercive fields along c of (111) HfO2 films with Ce, Y or Zr: 7.7 times as large on 5 values (mark 50%). This missed our marks. Films switch by nuclei and moving walls.", "Barriers have no measured values. Other dopants weren't checked, nor the effects of vacancies or strain.", "VASP's r²SCAN+rVV10 differs by 4% on 22 barriers (of 74 meV per formula unit on average).", "In undoped crystals, on 24 barriers (of 106 meV per formula unit on average), the differences from the RPA are 5% for r²SCAN+rVV10, 7% for r²SCAN, 5% for PBEsol, 9% for LDA and 12% for HSE06.", "The free path is searched twice, the second time harder, and the lower sound one is kept. ", "Our DFT code warns that the Berry phases' mesh is coarse, but 2×2×4 k-points changed 15 polarisations by 0.3% at most.", "Another quasi-random arrangement of the dopants changed 48 uniform barriers by 11% on average, and 37 meV per formula unit at most."], "doubts": ["Some of these results are doubtful; see the notes after them."], "starting_state": {"r²SCAN+rVV10": {"a_b_c_A": [5.208, 5.038, 5.103], "angles_deg": [88.2, 88.4, 88.5], "volume_per_cation_site_A3": 33.44, "by_element": {"Gd": {"coordination": 6.9, "bond_A": 2.309, "bader_charge_e": 2.2}, "Hf": {"coordination": 6.6, "bond_A": 2.116, "bader_charge_e": 2.72}, "O": {"coordination": 3.4, "bond_A": 2.13, "bader_charge_e": -1.37}}, "mean_anion_shifts_from_fluorite_A": {"tetragonal_along_a": 0.299, "polar_along_c": 0.243, "antipolar_along_c": 0.239}, "mean_stress_in_the_plane_GPa": -6.2}, "gap_eV": {"r²SCAN+rVV10": 4.25, "HSE06": 5.42}}, "uniform_reversal": {"by the tetragonal structure": {"motion": "The threefold oxygens go back through their fluorite sites, and the same layers end polar.", "no_band_to_a_reversed_state": "In r²SCAN+rVV10 the reversed state relaxed to a structure nearer to the tetragonal phase. It ended 0.27 Å rms from the pure tetragonal phase, with 1 atom over 0.7 Å from its sites, and 16% of the way to the monoclinic phase.", "r²SCAN+rVV10": {"tetragonal_minimum": "a distorted one, in which only 57% of the Hf and Zr that could have eight bonds keep them", "anions'_mean_travel_against_the_cations_A": 0.263, "effective_charge_of_an_anion_over_that_travel_e": -1.99, "images": {"charge_switched_uC_per_cm2": [0.0, 3.8, 8.6, 18.5, 29.6, 39.6, 48.5], "energy_meV_per_formula_unit": [0.0, 13.5, 35.9, 43.9, 28.2, 12.1, -11.3], "largest_force_left_eV_per_A": 0.06}}, "top": {"r²SCAN+rVV10": {"a_b_c_A": [5.203, 5.076, 5.111], "angles_deg": [87.7, 88.4, 88.2], "volume_per_cation_site_A3": 33.69, "by_element": {"Gd": {"coordination": 7.1, "bond_A": 2.326, "bader_charge_e": 2.21}, "Hf": {"coordination": 6.5, "bond_A": 2.121, "bader_charge_e": 2.72}, "O": {"coordination": 3.3, "bond_A": 2.136, "bader_charge_e": -1.37}}, "mean_anion_shifts_from_fluorite_A": {"tetragonal_along_a": 0.249, "polar_along_c": 0.135, "antipolar_along_c": 0.135}, "mean_stress_in_the_plane_GPa": -3.8}, "gap_eV": {"r²SCAN+rVV10": 4.62, "HSE06": 5.75}}}, "with the layers changing roles": {"motion": "The spacer layers turn polar as the polar ones turn into spacers. Halfway is the Pbcn structure, or the tetragonal one where the antipolar shift vanishes.", "barrier_meV_per_formula_unit": {"r²SCAN+rVV10": 62.8, "r²SCAN": 63.0, "PBEsol": 57.0, "LDA": 56.4, "HSE06": 57.7}, "polarisation_uC_per_cm2": {"r²SCAN+rVV10": 46.2, "r²SCAN": 44.2, "PBEsol": 45.4, "LDA": 46.7}, "steepest_slope_as_a_field_there_and_back_MV_per_cm": {"r²SCAN+rVV10": [12.0, 4.0], "r²SCAN": [12.1, 3.7], "PBEsol": [11.5, 3.1], "LDA": [17.5, 3.2]}, "reversed_state's_energy_meV_per_formula_unit": {"r²SCAN+rVV10": 51.3, "r²SCAN": 50.6, "PBEsol": 49.0, "LDA": 51.8}, "antipolar_shift_near_halfway_A": {"r²SCAN+rVV10": 0.05, "r²SCAN": 0.06, "PBEsol": 0.04, "LDA": 0.04}, "r²SCAN+rVV10": {"polarisation_normal_to_the_film_uC_per_cm2": 27.5, "anions'_mean_travel_against_the_cations_A": 0.504, "effective_charge_of_an_anion_over_that_travel_e": -1.97, "images": {"charge_switched_uC_per_cm2": [0.0, 2.9, 5.9, 9.1, 12.1, 15.8, 19.8, 24.2, 28.6, 33.2, 38.3, 40.6, 44.1, 47.0, 49.6, 52.6, 56.0, 60.9, 65.4, 68.8, 73.6, 77.2, 80.5, 83.6, 86.7, 89.6, 92.4], "energy_meV_per_formula_unit": [0.0, 2.1, 7.3, 14.7, 22.5, 29.9, 35.8, 39.6, 40.7, 40.5, 39.6, 40.1, 44.6, 51.9, 57.8, 60.7, 61.8, 62.4, 62.8, 62.8, 62.4, 61.1, 59.4, 57.0, 54.4, 52.2, 51.3], "largest_force_left_eV_per_A": 0.08}}, "top": {"r²SCAN+rVV10": {"a_b_c_A": [5.192, 5.081, 5.065], "angles_deg": [88.1, 89.0, 88.3], "volume_per_cation_site_A3": 33.37, "by_element": {"Gd": {"coordination": 6.7, "bond_A": 2.287, "bader_charge_e": 2.19}, "Hf": {"coordination": 6.5, "bond_A": 2.121, "bader_charge_e": 2.73}, "O": {"coordination": 3.4, "bond_A": 2.135, "bader_charge_e": -1.37}}, "mean_anion_shifts_from_fluorite_A": {"tetragonal_along_a": 0.236, "polar_along_c": -0.102, "antipolar_along_c": 0.109}, "mean_stress_in_the_plane_GPa": -6.5}, "gap_eV": {"r²SCAN+rVV10": 4.29, "HSE06": 5.4}}}, "across the cation planes": {"motion": "The threefold oxygens go on through a plane of cations, by the Pbcm structure. That moves charge the opposite way to the other two routes.", "barrier_meV_per_formula_unit": {"r²SCAN+rVV10": 179.8, "r²SCAN": 188.4, "PBEsol": 176.8, "LDA": 177.0, "HSE06": 202.8}, "polarisation_uC_per_cm2": {"r²SCAN+rVV10": 71.6, "r²SCAN": 72.2, "PBEsol": 72.2, "LDA": 73.1}, "steepest_slope_as_a_field_there_and_back_MV_per_cm": {"r²SCAN+rVV10": [22.1, 29.0], "r²SCAN": [19.8, 30.8], "PBEsol": [20.5, 28.1], "LDA": [23.2, 27.3]}, "reversed_state's_energy_meV_per_formula_unit": {"r²SCAN+rVV10": 28.6, "r²SCAN": 29.1, "PBEsol": 26.2, "LDA": 25.7}, "r²SCAN+rVV10": {"polarisation_normal_to_the_film_uC_per_cm2": 42.6, "anions'_mean_travel_against_the_cations_A": 0.769, "effective_charge_of_an_anion_over_that_travel_e": -2.01, "images": {"charge_switched_uC_per_cm2": [0.0, 8.1, 16.6, 30.9, 49.3, 69.4, 85.8, 102.6, 116.3, 123.8, 131.4, 137.6, 143.3], "energy_meV_per_formula_unit": [0.0, 16.1, 54.8, 104.5, 159.1, 179.8, 165.5, 135.6, 118.8, 100.0, 54.5, 33.8, 28.6], "largest_force_left_eV_per_A": 0.08}}, "top": {"r²SCAN+rVV10": {"a_b_c_A": [5.213, 5.02, 5.036], "angles_deg": [89.1, 89.1, 88.7], "volume_per_cation_site_A3": 32.93, "by_element": {"Gd": {"coordination": 6.6, "bond_A": 2.302, "bader_charge_e": 2.19}, "Hf": {"coordination": 6.2, "bond_A": 2.106, "bader_charge_e": 2.7}, "O": {"coordination": 3.1, "bond_A": 2.112, "bader_charge_e": -1.36}}, "mean_anion_shifts_from_fluorite_A": {"tetragonal_along_a": 0.349, "polar_along_c": 0.61, "antipolar_along_c": 0.609}, "mean_stress_in_the_plane_GPa": -6.0}, "gap_eV": {"r²SCAN+rVV10": 3.68, "HSE06": 4.79}}}}, "easiest_uniform_route": {"r²SCAN+rVV10": "with the layers changing roles", "r²SCAN": "with the layers changing roles", "PBEsol": "with the layers changing roles", "LDA": "with the layers changing roles", "HSE06": "with the layers changing roles"}, "lowest_free_path_found": {"search": "PET-MAD relaxed 8 paths, towards 2 reversed states. The one that was kept, by its r²SCAN+rVV10 top, began as the route with the layers changing roles, taken as a moving front. It has 3 high summits in PET-MAD, of which r²SCAN+rVV10 refined 1.", "barrier_meV_per_formula_unit": {"r²SCAN+rVV10": 54.4, "PBEsol": 50.3}, "r²SCAN+rVV10": {"barrier_eV_per_cell": 1.74, "barrier_over_the_lowest_uniform_one": 0.87, "rows_of_oxygen_at_the_top": {"under a fifth of the way": 0, "on their way": 7, "over four fifths of the way": 9}}, "top": {"r²SCAN+rVV10": {"a_b_c_A": [5.21, 5.065, 5.078], "angles_deg": [88.2, 88.7, 88.2], "volume_per_cation_site_A3": 33.46, "by_element": {"Gd": {"coordination": 6.6, "bond_A": 2.283, "bader_charge_e": 2.19}, "Hf": {"coordination": 6.5, "bond_A": 2.115, "bader_charge_e": 2.72}, "O": {"coordination": 3.3, "bond_A": 2.131, "bader_charge_e": -1.37}}, "mean_anion_shifts_from_fluorite_A": {"tetragonal_along_a": 0.268, "polar_along_c": -0.178, "antipolar_along_c": 0.18}, "mean_stress_in_the_plane_GPa": -6.8}, "gap_eV": {"r²SCAN+rVV10": 4.06, "HSE06": 5.14}}}, "changes": {"from": "HfO2 with Gd on 12.5% of the cation sites and compensating vacancies on 3.12% of the O sites, as a (111) film at 0% biaxial strain", "the barrier to uniform reversal with the layers changing roles, in meV per formula unit": {"r²SCAN+rVV10": 11.4, "r²SCAN": 13.0, "PBEsol": 8.8, "HSE06": 7.9, "methods_agree_on_the_sign": "yes", "note": "The other case's record lists a doubt on this."}, "the barrier to uniform reversal across the cation planes, in meV per formula unit": {"r²SCAN+rVV10": -1.0, "r²SCAN": -1.3, "PBEsol": 0.0, "LDA": -0.6, "HSE06": -1.1, "methods_agree_on_the_sign": "too close to tell"}, "the barrier on the lowest free path found, in meV per formula unit": {"r²SCAN+rVV10": 13.4, "PBEsol": 12.9, "methods_agree_on_the_sign": "yes among these, but there is no value in r²SCAN and LDA", "note": "The other case's record lists a doubt on this. The two paths lead to different reversed states, by different routes, which the methods can rank differently."}, "the polarisation that reverses across the cation planes, in μC/cm²": {"r²SCAN+rVV10": 2.2, "r²SCAN": 2.2, "PBEsol": 2.8, "LDA": 2.7, "methods_agree_on_the_sign": "yes"}}, "r²SCAN+rVV10_structure_at_the_top_with_the_layers_changing_roles": {"cell_A": [[10.381, 0.235, 0.094], [0.08, 10.162, 0.094], [0.08, 0.235, 10.126]], "fractional_positions": {"Gd": "0.0050 0.9917 0.0223; 0.2350 0.4929 0.2649; 0.5043 0.4835 0.5240; 0.4917 0.7492 0.7617", "Hf": "0.0013 0.0060 0.5165; 0.9852 0.2593 0.2801; 0.9989 0.2612 0.7737; 0.0070 0.4985 0.0205; 0.0089 0.4950 0.5262; 0.9809 0.7542 0.2785; 0.9922 0.7482 0.7645; 0.2389 0.9800 0.2801; 0.2429 0.9911 0.7745; 0.2417 0.2293 0.0028; 0.2656 0.2442 0.5190; 0.2407 0.5050 0.7708; 0.2622 0.7576 0.0316; 0.2424 0.7655 0.5381; 0.5008 0.0055 0.0146; 0.5163 0.0074 0.5286; 0.5122 0.2432 0.2657; 0.4927 0.2612 0.7824; 0.5026 0.5136 0.0109; 0.5117 0.7597 0.2570; 0.7453 0.0028 0.2747; 0.7455 0.9963 0.7782; 0.7667 0.2547 0.0201; 0.7665 0.2613 0.5330; 0.7335 0.5043 0.2744; 0.7434 0.4998 0.7765; 0.7644 0.7564 0.0189; 0.7569 0.7637 0.5311", "O": "0.1742 0.0905 0.1237; 0.0950 0.1126 0.3669; 0.1686 0.1107 0.6216; 0.1121 0.1245 0.8753; 0.1128 0.3534 0.1440; 0.1308 0.3577 0.4090; 0.1108 0.3753 0.6516; 0.1423 0.3693 0.8943; 0.1568 0.6007 0.0965; 0.0997 0.6196 0.3816; 0.1390 0.6220 0.6325; 0.0829 0.6021 0.8646; 0.1196 0.8438 0.1560; 0.1243 0.8706 0.4028; 0.1063 0.8773 0.6471; 0.1465 0.8528 0.8868; 0.4079 0.1756 0.1160; 0.3534 0.0937 0.3928; 0.4298 0.1528 0.6250; 0.3533 0.1290 0.8702; 0.3863 0.3599 0.3712; 0.3496 0.3739 0.6524; 0.3892 0.3777 0.9164; 0.3970 0.6288 0.1513; 0.3647 0.8056 0.3845; 0.3737 0.6311 0.6274; 0.3444 0.6240 0.8972; 0.3691 0.8929 0.1459; 0.3568 0.8981 0.6318; 0.3863 0.8876 0.9030; 0.6555 0.1388 0.1372; 0.5999 0.1056 0.3768; 0.6746 0.1075 0.6178; 0.6007 0.1211 0.8772; 0.5798 0.3959 0.1547; 0.6509 0.3551 0.3908; 0.6225 0.3580 0.6592; 0.6410 0.3739 0.9038; 0.6499 0.6380 0.1292; 0.5748 0.6044 0.3619; 0.6540 0.6182 0.6289; 0.6066 0.6153 0.8850; 0.6109 0.8984 0.1507; 0.6328 0.8634 0.3959; 0.6204 0.8788 0.6487; 0.6411 0.8796 0.9080; 0.9050 0.1464 0.1382; 0.8461 0.1408 0.3862; 0.9245 0.1548 0.6252; 0.8497 0.1364 0.8772; 0.8469 0.3896 0.1453; 0.8898 0.3971 0.3968; 0.8640 0.3937 0.6487; 0.8942 0.3805 0.8979; 0.9110 0.6387 0.1295; 0.8265 0.6494 0.3725; 0.9026 0.6458 0.6206; 0.8449 0.6328 0.8796; 0.8535 0.8779 0.1518; 0.8843 0.8905 0.3979; 0.8619 0.8937 0.6429; 0.8874 0.8733 0.8874"}}, "notes_on_the_results": {"doubts": ["On the route with the layers changing roles, in r²SCAN+rVV10, r²SCAN, PBEsol and LDA, an atom ends on another site than its own, as when it fills a vacancy. That hop is part of the route's energies and of the charge that it moves.", "In LDA no saddle was found near the free path's top, so it has no value there.", "The structure found as the free path's top lies no higher than an end of its path in r²SCAN (42.8 meV per formula unit) and HSE06 (51.3 meV per formula unit), so it's no top there, and isn't given as a barrier."]}, "run_times": ["tighter r²SCAN+rVV10 relaxations of the phases in our DFT code, 5 runs (94 atoms): 71 to 104 s each on 8 vCPUs (AMD EPYC 9755, Intel Xeon, Intel Xeon 6975P-C).", "one route's r²SCAN+rVV10 relaxations and elastic bands in our DFT code, with starts and steps from PET-MAD, 3 runs (94 atoms): 2,071 to 4,720 s each on 8 vCPUs (AMD EPYC 9755).", "a search for paths with PET-MAD, and its r²SCAN+rVV10 saddles in our DFT code, 2 runs (94 atoms): 1,796 to 2,234 s each on 16 vCPUs (AMD EPYC 9755).", "r²SCAN+rVV10 single points in our DFT code, with a search for lower electronic states and Bader charges (94 atoms): 2,077 s on 8 vCPUs (AMD EPYC 9755).", "the phases, bands and saddle relaxed again in r²SCAN, in our DFT code, with steps from PET-MAD (94 atoms): 3,750 s on 8 vCPUs (AMD EPYC 9755).", "tighter r²SCAN relaxations of the phases in our DFT code (94 atoms): 366 s on 8 vCPUs (AMD EPYC 9755).", "r²SCAN single points in our DFT code, with a search for lower electronic states (94 atoms): 980 s on 8 vCPUs (AMD EPYC 9755).", "the phases, bands and saddle relaxed again in PBEsol, in our DFT code, with steps from PET-MAD (94 atoms): 2,536 s on 8 vCPUs (AMD EPYC 9755).", "tighter PBEsol relaxations of the phases in our DFT code (94 atoms): 240 s on 8 vCPUs (AMD EPYC 9755).", "PBEsol single points in our DFT code, with a search for lower electronic states (94 atoms): 695 s on 8 vCPUs (AMD EPYC 9755).", "the phases, bands and saddle relaxed again in LDA, in our DFT code, with steps from PET-MAD (94 atoms): 2,284 s on 8 vCPUs (AMD EPYC 9755).", "tighter LDA relaxations of the phases in our DFT code (94 atoms): 179 s on 8 vCPUs (AMD EPYC 9755).", "LDA single points in our DFT code, with a search for lower electronic states (94 atoms): 454 s on 8 vCPUs (AMD EPYC 9755).", "HSE06 single points in our DFT code, with a search for lower electronic states, 2 runs (94 atoms): 14 to 72 s each on one H100.", "r²SCAN+rVV10 single points in our DFT code, with a search for lower electronic states and Berry phases (94 atoms): 3,606 s on 8 vCPUs (AMD EPYC 9755).", "r²SCAN single points in our DFT code, with a search for lower electronic states and Berry phases (94 atoms): 3,582 s on 8 vCPUs (AMD EPYC 9755).", "PBEsol single points in our DFT code, with a search for lower electronic states and Berry phases (94 atoms): 2,083 s on 8 vCPUs (AMD EPYC 9755).", "LDA single points in our DFT code, with a search for lower electronic states and Berry phases (94 atoms): 1,983 s on 8 vCPUs (AMD EPYC 9755)."]}